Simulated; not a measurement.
{"fragment": "SiH3SiH2", "formula": "Si2H5", "covered_by": "(Cp)*, 3 in the cell, or 1.9 a nm²", "abbreviations": {"Cp": "cyclopentadienyl, C5H5"}, "face": "CoSi(100)", "about": "Part of a network of reactions for the thermal atomic layer deposition of CoSi on itself. The slab was cut from the crystal at rev-vdW-DF2's lattice (a = 4.419 Å), and is 7.5 Å thick, with its lowest 50% of atoms held and Co and Si outermost. In rev-vdW-DF2 it had the lowest surface energy, by only 1 to 3%, of 29 endings of 6 low-index faces that aren't polar, each in its smallest cell, at chemical potentials midway between those of the film's equilibria with its two neighbouring solids. In rev-vdW-DF2's tests of this slab with Cl, CO and an adatom, a finer k-mesh than the energies' moved an energy of adsorption by up to 0.008 eV (0.5%), a wider cell (where the site was the same) by 0.005 eV (0.3%), and more held layers by 0.01 eV (0.7%), where the percentages are of those energies' mean size. The clean slab has no moment in rev-vdW-DF2, but r²SCAN+rVV10 has a magnetic state that is 20 meV an atom lower, which isn't used.", "method": "Plane-wave PAW DFT in our DFT code. rev-vdW-DF2 made the structures and vibrations, from starts that learned potentials proposed, and r²SCAN+rVV10, optB88-vdW and RPBE are single points on those structures. optB88-vdW is close kin to rev-vdW-DF2, so their agreement shows little. RPBE has no dispersion, so it binds large fragments too weakly, to the slab and to each other. A star marks what is adsorbed. Energies are electronic, with no zero-point energy unless they say so. PET-MAD ran with D3 dispersion. The slab is Co64Si64, with its lowest 64 atoms held, in a cell of 1.56 nm² by 25 Å, with a dipole correction. Its k-mesh is 2×2 shifted for structures and 2×2 shifted for energies, which are extrapolated from a Gaussian smearing of 0.2 eV. Each energy had a search for lower electronic states. rev-vdW-DF2's also tested for a magnet, and the other methods have spin only where it found one. In a bond or a structure the slab's atoms are marked (s) and the layer's (l), and z is from the slab's highest atom under the layer alone. Atoms count as bonded within 1.22 times the sum of their covalent radii plus 0.1 Å, and hollows of different stacking aren't told apart. Wavenumbers are with the slab held still, so by the reduced mass the stretch of a bond to one of its atoms is too low, by up to about half where that atom is much the lighter. The layer is held still too, so the stretch of a heavy atom's bond to one of its light atoms can be several times too low. The layer's copies are spectators, and whatever the equation names is added to them. Every structure has that same count, which stay whole on the slab but are arranged anew, and its energy is taken against the layer alone, as its own search arranged it, which needn't be the lowest way. What is added can squeeze the spectators into the rest of a small cell, which can cost more than on a wide face at this coverage. Only a metal atom that is added, bare or in a complex, may bond to spectators, and not if one of its ligands is their like. Any other bond to one counts as another species, and so as another step. Whether such a layer would form, or last at a process's temperature, isn't tested here.", "the_layer_alone_in_rev-vdW-DF2": {"copies_by_their_bonds": {"C to 1 Co (×2); C to 1 Si": 3}}, "known_errors": ["Against 9 binding energies of H, O and small molecules on Ru, Rh and Ir, derived from measurements, the mean absolute error was 0.33 eV (29% of the mean size) in rev-vdW-DF2, 0.49 (43%) in r²SCAN+rVV10, 0.33 (29%) in optB88-vdW and 0.29 (25%) in RPBE. In rev-vdW-DF2, all of them were too strong. RPBE's error is mostly that of NH₃ and two alkanes, which it binds too weakly or not at all. In rev-vdW-DF2, 7 differences between them of over 0.2 eV (0.61 on average) were 25% off, and 100% had the right sign. So rev-vdW-DF2 missed our pass mark (0.2 eV and 25%, with differences under 50% off and 85% right in sign). Trends between faces are barely tested. No measured case had a halogen, a precursor or a large ligand, or was on Mo or a compound.", "That check is of clean faces. Among spectators only two values were checked, water's binding among O on Ru and CO's barrier to burning among O on Rh (with 0.44 of a layer, against the measured 0.5), and the mean absolute error was 0.18 eV (20% of the mean size) in rev-vdW-DF2, 0.33 (37%) in r²SCAN+rVV10, 0.18 (21%) in optB88-vdW and 0.27 (30%) in RPBE. These are too few for a pass.", "A lower arrangement may exist. A fragment that is no step's reactant has seldom had such a start.", "Of 161 random states and tops on covered faces, a search twice as long from another seed found one lower by over 0.1 eV for 29 (18%), by 1.12 eV at most, and only a higher one for 25. It found one for 1 of the 2 that had none.", "In 14 random cases with no spin in the narrower cells, VASP's r²SCAN+rVV10 gave the saddles' heights over their two ends within 0.008 eV of this program's on average (1.0% of their mean size), and 0.04 eV at worst."], "search": "The learned potential PET-MAD relaxed 72 starts, and then 32 changes to the lowest. Some were set aside, as it bonded to a spectator (12 starts); it broke up (4 starts). Another learned potential relaxed the lowest again. DFT relaxed 2 of the proposed structures.", "reaction": "2 SiH4(g) → SiH3SiH2* + 1.5 H2(g)", "its_energy_eV": {"covered": {"rev-vdW-DF2": -2.44, "r²SCAN+rVV10": -2.8, "optB88-vdW": -2.15, "RPBE": -1.36, "range": "1.44 eV, 66% of their mean size (0.65 eV without RPBE)", "signs": "agree"}, "clean": {"rev-vdW-DF2": -2.43, "r²SCAN+rVV10": -2.8, "optB88-vdW": -2.12, "RPBE": -1.5}}, "rise_from_the_clean_face_eV": {"rev-vdW-DF2": -0.01, "r²SCAN+rVV10": 0.0, "optB88-vdW": -0.03, "RPBE": 0.14, "range": "0.17 eV, of values near zero (0.03 eV without RPBE)", "signs": "too near zero to tell"}, "in_rev-vdW-DF2": {"bonded": "Si to 2 Co and 3 Si; H to 1 Co (×2); Si to 1 Co and 1 Si", "bonded_on_the_clean_face": "Si to 2 Co and 3 Si; H to 1 Co (×2); Si to 1 Co and 1 Si", "bonds_to_the_slab_Å": {"Si1–Co(s)": [2.28, 2.34], "Si1–Si(s)": [2.78, 2.81, 2.86], "H2–Co(s)": [1.56], "Si4–Co(s)": [2.3], "Si4–Si(s)": [2.82], "H5–Co(s)": [1.54]}, "own_bonds_Å": {"Si1–H2": 1.78, "Si1–H3": 1.51, "Si1–Si4": 2.42, "Si4–H5": 1.81, "Si4–H6": 1.51, "Si4–H7": 1.5}, "bader_charge_e": -0.02, "bader_charges_e": {"Si1": 1.05, "H2": -0.39, "H3": -0.65, "Si4": 1.6, "H5": -0.34, "H6": -0.65, "H7": -0.65}, "work_function_eV": {"the_layer_alone": 4.33, "with_it": 4.42}, "wavenumbers_cm-1": "106 154 205 263 291 372 432 449 480 593 636 648 674 871 876 903 1695 1770 2022 2028 2075", "to_the_nearest_spectators_Å": ["H2–H(l) 2.27", "H5–H(l) 2.29", "H3–H(l) 2.90"], "structure_Å": "Si1 0.00 0.00 1.29; H2 -1.76 0.16 1.46; H3 0.25 -1.05 2.35; Si4 0.74 2.20 1.97; H5 1.48 3.73 1.36; H6 -0.43 2.81 2.70; H7 1.81 2.03 3.02; Co(s) 0.63 -0.48 -0.92; Si(s) -0.45 1.75 -0.86; Si(s) 2.26 1.06 -0.12; Si(s) -0.98 -2.14 -0.19; Co(s) -1.81 0.05 -0.10; Co(s) 1.21 3.19 -0.05; H(l) -3.71 0.59 2.55; H(l) 3.23 5.05 2.04; H(l) -1.12 -3.58 2.68"}, "notes": ["Some of the clean face's values are from a cell of another width."], "run_times": ["a search for a fragment's layers with the learned potential PET-MAD (228 atoms): 5,561 s on 16 vCPUs (AMD EPYC).", "anneals by molecular dynamics, and relaxations with a learned potential, and not DFT (158 atoms): 165 s on one shared H100.", "relaxations with a learned potential, and not DFT, 2 runs (158 to 165 atoms): 2 to 3 s each on one shared H100.", "rev-vdW-DF2 relaxation of a slab in our DFT code, 6 runs (158 to 165 atoms): 242 to 273 s each on 16 vCPUs (AMD EPYC).", "rev-vdW-DF2 single point on a slab in our DFT code, with a search for lower electronic states, 3 runs (158 to 165 atoms): 77 to 3,069 s each on 16 vCPUs (AMD EPYC).", "a search for a fragment's poses with the learned potential PET-MAD (135 atoms): 300 s on 16 vCPUs (AMD EPYC).", "a search for a fragment's poses among spectators with the learned potential PET-MAD (165 atoms): 1,082 s on 16 vCPUs (Intel Xeon).", "r²SCAN+rVV10 single point on a slab in our DFT code, with a search for lower electronic states, 2 runs (158 to 165 atoms): 296 to 340 s each on 16 vCPUs (AMD EPYC).", "optB88-vdW single point on a slab in our DFT code, with a search for lower electronic states, 2 runs (158 to 165 atoms): 53 to 69 s each on 16 vCPUs (AMD EPYC).", "RPBE single point on a slab in our DFT code, with a search for lower electronic states, 2 runs (158 to 165 atoms): 38 to 49 s each on 16 vCPUs (AMD EPYC).", "rev-vdW-DF2 force constants of an adsorbate by finite differences in our DFT code, 2 runs (165 atoms): 476 to 848 s each on 16 vCPUs (AMD EPYC, Intel Xeon)."]}